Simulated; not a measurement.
{"material": "amorphous Bi₁₆Nb₁₅Te₆₉ oxide", "family": "optical oxide films and glasses", "design": {"base": "Te", "second": "Bi", "second_percent": 16, "third": "Nb", "third_percent": 15, "fourth": null, "fourth_percent": 0}, "nominal_atomic_percent": {"Bi": 5.34, "Nb": 5.01, "O": 66.61, "Te": 23.04}, "method": "The learned potential PET-MAD-S 1.6 cooled 6 melts of about 98 atoms (starting temperature 2700 to 3200 K) at 60 to 70 K/ps, with its pressure corrected to DFT's, to 45% of their starting temperature, and then to 300 K in a few ps. r²SCAN+rVV10 then relaxed each glass's atoms and volume at 0 K. Springs kept the hot anions from pairing. So fast a quench leaves more disorder than a real glass has, and the composition may really crystallise or unmix. VASP then calculated the cells in r²SCAN+rVV10 at one k-point, without spin. A cell counts as relaxed if no force is over 0.15 eV/Å. A learned potential proposes how the ions follow a strain or a field, and directions in which it slides are pinned. That can leave one cell's modulus a fifth too high. The moduli are Voigt's averages, an upper bound. Neighbours are counted within 1.32 times the cation's usual distance to its three nearest anions, and their means are over the cations. The mean bond length averages each kind of bond's median. The formation energy is from the elements' crystals and molecules, whose runs had their own cutoff and k-meshes, with no correction. The electrons' responses are plain r²SCAN's. ε∞ and the Born charges are from our DFT code, by perturbation theory on a 3×3×3 mesh, and the ions' part of κ from its r²SCAN+rVV10 forces at one k-point. For the charges and the ions' part, our DFT code first relaxed each cell's atoms and volume again, in r²SCAN+rVV10. ε∞, the other values and any relaxed structure shown are of the cells as VASP had relaxed them. The spectrum is VASP's, of independent electrons on a 2×2×2 mesh, with the empty bands raised by HSE06's shift. Tauc's line is fitted where α is 30,000 to 200,000 per cm, and no gap is given where it ends well below the cells' lowest transitions. The index is at 633 nm, from our DFT code's ε∞, with that spectrum's dispersion.", "check_against_measurements": {"summary": "Against measurements on dense films and bulk glasses of oxides and oxynitrides, this method's mean error, and its root-mean-square error in a change, were: density 1% low and 5% (45 cases); Young's modulus 18% low and 21% (29 cases); index 1% high and 3% (34 cases); dielectric constant κ 3% low and 37% (76 cases); Tauc gap 13% low and 23% (31 cases, and 1 with no value). Over amorphous materials of all sorts, they were 1% high and 2% for 50 bond lengths, and 1% high and 13% for 53 coordination numbers. No formation energy or thermal conductivity was compared. Those cases had ε∞, the Born charges and the forces from VASP, so the index and κ with our DFT code's haven't been compared with measurements.", "properties": {"density": {"bar": "met", "least_change_taken_as_resolved": "12%"}, "Young's modulus": {"bar": "missed, with an error in a change of 21% (23% among films), against a bar of 11% and 64% for predicting no change", "least_change_taken_as_resolved": "26%"}, "refractive index": {"bar": "missed, with an error in a change of 4.1% among films, against a bar of 3.5% and 19% for predicting no change", "least_change_taken_as_resolved": "7%"}, "dielectric constant κ": {"bar": "missed, with an error in a change of 37% (45% among films), against a bar of 15% and 90% for predicting no change", "least_change_taken_as_resolved": "57%"}, "Tauc gap": {"bar": "missed, with an error in a change of 23%, against a bar of 9% and 39% for predicting no change", "least_change_taken_as_resolved": "26%"}, "mean bond length": {"bar": "missed, with an error in a change of 2.7% among films, against a bar of 2% and 22% for predicting no change", "least_change_taken_as_resolved": "4%"}, "mean coordination number": {"bar": "missed, with an error in a change of 13% (15% among films), against a bar of 10% and 69% for predicting no change", "least_change_taken_as_resolved": "17%"}}}, "density_g_per_cm3": {"mean": 5.904, "standard_error": 0.034, "cells": 6}, "youngs_modulus_gpa": {"mean": 50.731, "standard_error": 1.422, "cells": 6}, "refractive_index": {"mean": 2.256, "standard_error": 0.012, "cells": 4}, "static_dielectric_constant": {"mean": 26.606, "standard_error": 1.184, "cells": 4}, "tauc_gap_ev": {"mean": 3.489, "standard_error": 0.058, "cells": 4}, "mean_coordination": {"mean": 4.551, "standard_error": 0.092, "cells": 6}, "mean_bond_length_angstrom": {"mean": 2.043, "standard_error": 0.008, "cells": 6}, "formation_energy_ev_per_atom": {"mean": -1.446, "standard_error": 0.01, "cells": 6}, "reuss_lower_bound_on_youngs_modulus_gpa": 42.324, "neighbours": {"Bi": {"O": {"number": 6.097, "median_distance_angstrom": 2.37}}, "Nb": {"O": {"number": 5.897, "median_distance_angstrom": 1.991}}, "O": {"Bi": {"number": 0.483, "median_distance_angstrom": 2.37}, "Nb": {"number": 0.437, "median_distance_angstrom": 1.991}, "Te": {"number": 1.361, "median_distance_angstrom": 1.943}}, "Te": {"O": {"number": 3.912, "median_distance_angstrom": 1.943}}}, "spectrum": {"note": "Near and below the gap it includes the defect states that so fast a quench leaves.", "photon_energy_ev": [2.5, 3.0, 3.5, 4.0, 4.5, 5.0, 5.5, 6.0, 6.5], "epsilon_2": [0.0, 0.0, 0.004, 0.562, 1.897, 3.436, 5.069, 6.027, 6.336]}, "notes_on_the_results": {"remarks": ["Cell 4's response to a field is kept, but is doubtful. Our DFT code's relaxation rearranged it, moving an atom by 1.5 Å, so the ions' part of its κ is of a different structure from its other values.", "HSE06's highest filled and lowest empty levels at Γ, which may be a defect's, lie 3.71, 3.73, 3.56, 3.81 eV apart in the cells. It puts the six levels on each side of the gap 0.87 eV further apart, on average, than r²SCAN does.", "Tauc's line is fitted to the cells' mean r²SCAN spectrum of independent electrons, raised by that much, where α is 30,000 to 200,000 cm⁻¹. α first reaches 10,000 cm⁻¹ at 3.75 eV and 100,000 cm⁻¹ at 4.30 eV.", "The cells' own indices are 2.287, 2.235, 2.241, 2.260, and those cells' mean density is 5.912 g/cm³."]}, "run_times": ["r²SCAN response to a field in our DFT code, 8 runs (96 to 99 atoms): 32 to 36 s each on one H100.", "r²SCAN+rVV10 relaxation in our DFT code, 4 runs (96 to 99 atoms): 103 to 310 s each on 8 vCPUs (AMD EPYC, Intel Xeon).", "r²SCAN+rVV10 force constants in our DFT code, along moves proposed by the learned potential PET-MAD-S 1.6, 4 runs (96 to 99 atoms): 215 to 488 s each on 8 vCPUs (AMD EPYC, Intel Xeon)."]}